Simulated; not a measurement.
{"formula": "CaRh3Sb2", "space_group": "C2/m", "property": "plasma frequency and Fermi velocity", "method": {"name": "r²SCAN", "program": "The DFT code and BoltzTraP2 26.3.1", "known_error": "In our tests on 28 metals, its plasma frequencies missed the measured ones by 13% in the median and were mostly too high, most of all in the magnets Fe and FeSn, at 1.7 and 2.6 times the measured."}, "notes": ["BoltzTraP2 interpolated the bands from 427 irreducible k-points. The sums over the Fermi surface are at 300 K, without spin–orbit coupling. The plasma frequency is Drude's, unscreened. All electrons are taken to have one mean free path λ, which isn't calculated. Correlations that make electrons heavier are left out."], "values": {"plasma_frequency_eV": 2.34, "rms_fermi_velocity_1e5_m_per_s": 3.07, "resistivity_times_mean_free_path_1e-16_ohm_m2": 29.0, "lowest_plasma_frequency_eV": 1.29, "highest_plasma_frequency_eV": 3.13, "resistivity_times_mean_free_path_along_best_axis_1e-16_ohm_m2": 16.4, "resistivity_times_mean_free_path_along_worst_axis_1e-16_ohm_m2": 89.2}, "structure": {"cell": {"a": 17.175, "b": 4.175, "c": 10.211, "beta": 107.17}, "sites": [["Ca", "2a", 0, 0, 0], ["Ca", "4i", 0.165, 0, 0.7098], ["Rh", "2d", 0, 0.5, 0.5], ["Rh", "4i", 0.0416, 0, 0.3305], ["Rh", "4i", 0.2132, 0, 0.3931], ["Rh", "4i", 0.3177, 0, 0.037], ["Rh", "4i", 0.3818, 0, 0.7971], ["Sb", "4i", 0.1901, 0, 0.1259], ["Sb", "4i", 0.3603, 0, 0.5397], ["Sb", "4i", 0.4604, 0, 0.2187]], "relaxed_in": "r²SCAN", "starting_structure": "a calculated one from the Alexandria database"}, "ground_state": {"method": "r²SCAN", "program": "dft", "energy_above_hull_meV_per_atom": 26, "magnetic_order": "none"}, "notes_on_the_results": {"notes": ["The plasma frequency is 3.13 eV along b, 2.22 along a and 1.29 normal to the ab plane, with a root mean square of 2.34. On their own k-mesh, these sums have 0.43 states per eV and atom at the Fermi level.", "The resistivity times λ is 16.4 × 10⁻¹⁶ Ω m² along b, 31.9 along a and 89.2 normal to the ab plane, with a harmonic mean of 29.0."]}, "run_times": {"this_property": ["r²SCAN single point with band energies, 5 runs (18 atoms, 144 k-points): from 23 s (bands at 69 k-points) to 73 s (bands at 320 k-points) on 16 vCPUs, summing to 3.8 min.", "BoltzTraP2, band interpolation and Boltzmann transport, 3 runs (18 atoms, 8 bands): from 3 s (69 irreducible k-points) to 3 s (427 irreducible k-points) on 4 vCPUs (Intel Xeon), summing to 9 s.", "Together these used 62 vCPU-minutes."]}}